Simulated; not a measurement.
{"formula": "ZrCo3P2", "space_group": "C2/m", "property": "electric field gradients and quadrupole couplings", "method": {"name": "r²SCAN", "program": "dft", "known_error": "In our tests on 74 crystals, none a known magnet or with a U, 83 quadrupole couplings lay typically 10% from the measured ones, but small ones can be far off, and in four salts with nearly degenerate d orbitals Fe's Mössbauer splittings were mostly 1.6 to 3 times too large."}, "notes": ["The gradients are for atoms at rest. Vzz is the tensor's principal value of largest size. A coupling is the size of eQVzz/h, for the isotope's tabulated quadrupole moment Q (Stone, IAEA, INDC(NDS)-0833, 2021). A site's number counts its element's sites in the structure's order.", "The gradients are those of the magnetic state, whose order, uneven filling of the orbitals or slight distortion can give a site a gradient or an asymmetry that the structure's symmetry forbids. Where it makes a site's atoms differ, the largest is given. An NQR line leaves out the hyperfine field of that order, which would split it.", "The remaining notes are on the crystal's structure and ground state.", "r²SCAN puts the magnetic metals Cr, Fe and Co too low in energy beside many of their compounds, so one that has been made can seem unstable, most of all where that element is among its competing phases.", "r²SCAN can give a metal moments that are too large, or that the real one lacks, and can choose the wrong order."], "caution": "Some of these results are doubtful; see the notes after them.", "values": {"sites": {"Zr1": {"Vzz_1e21_V_per_m2": -8.91, "asymmetry": 0.99, "isotope": "91Zr", "quadrupole_coupling_size_MHz": 37.9, "highest_NQR_line_MHz": 10.0}, "Zr2": {"Vzz_1e21_V_per_m2": -3.46, "asymmetry": 0.62, "isotope": "91Zr", "quadrupole_coupling_size_MHz": 14.7, "highest_NQR_line_MHz": 4.15}, "Co1": {"Vzz_1e21_V_per_m2": 4.09, "asymmetry": 0.45, "Vzz_axis": "at 90° to its shortest bond (to P)", "isotope": "59Co", "quadrupole_coupling_size_MHz": 41.5, "highest_NQR_line_MHz": 8.71}, "Co2": {"Vzz_1e21_V_per_m2": -2.31, "asymmetry": 0.61, "Vzz_axis": "at 85° to its shortest bond (to P)", "isotope": "59Co", "quadrupole_coupling_size_MHz": 23.5, "highest_NQR_line_MHz": 4.83}, "Co3": {"Vzz_1e21_V_per_m2": -1.78, "asymmetry": 0.09, "Vzz_axis": "at 32° to its shortest bond (to P)", "isotope": "59Co", "quadrupole_coupling_size_MHz": 18.0, "highest_NQR_line_MHz": 3.86}, "Co4": {"Vzz_1e21_V_per_m2": 2.72, "asymmetry": 0.31, "Vzz_axis": "at 40° to its shortest bond (to P)", "isotope": "59Co", "quadrupole_coupling_size_MHz": 27.6, "highest_NQR_line_MHz": 5.86}, "Co5": {"Vzz_1e21_V_per_m2": -2.79, "asymmetry": 0.01, "Vzz_axis": "towards a neighbouring P", "isotope": "59Co", "quadrupole_coupling_size_MHz": 28.4, "highest_NQR_line_MHz": 6.08}, "P1": {"Vzz_1e21_V_per_m2": 1.68, "asymmetry": 0.77}, "P2": {"Vzz_1e21_V_per_m2": 1.56, "asymmetry": 0.66}, "P3": {"Vzz_1e21_V_per_m2": 2.19, "asymmetry": 0.59}}}, "structure": {"cell": {"a": 14.506, "b": 3.577, "c": 8.858, "beta": 107.5}, "sites": [["Zr", "2a", 0, 0, 0], ["Zr", "4i", 0.1532, 0, 0.6916], ["Co", "2d", 0, 0.5, 0.5], ["Co", "4i", 0.0419, 0, 0.3336], ["Co", "4i", 0.2181, 0, 0.3917], ["Co", "4i", 0.322, 0, 0.0363], ["Co", "4i", 0.3785, 0, 0.7962], ["P", "4i", 0.1991, 0, 0.1328], ["P", "4i", 0.3608, 0, 0.5465], ["P", "4i", 0.4628, 0, 0.218]], "relaxed_in": "r²SCAN", "starting_structure": "a calculated one from the Alexandria database"}, "ground_state": {"method": "r²SCAN", "program": "dft", "energy_above_hull_meV_per_atom": 50, "magnetic_order": "ferrimagnetic", "kind_of_order_is_decided_in_this_method": false}, "notes_on_the_results": {"notes": ["By Löwdin's projections, Co1's d orbitals hold 7.98 electrons, and dxy + dx²−y² − (dxz + dyz)/2 − dz² is +0.03, with z along the axis of Vzz; Co4's d orbitals hold 8.03 electrons, and dxy + dx²−y² − (dxz + dyz)/2 − dz² is +0.13, with z along the axis of Vzz; Co5's d orbitals hold 8.00 electrons, and dxy + dx²−y² − (dxz + dyz)/2 − dz² is −0.01, with z along the axis of Vzz. These counts move charge from anions to cations, so they compare only between sites with like neighbours, and to about 0.03 electron. A positive imbalance makes Vzz more positive, but uneven p orbitals, which aren't counted, often outweigh it.", "At Zr1, Zr2, P1, P2 and P3, a coarser mesh of k-points may change the gradient by up to a quarter, or by 0.04 × 10²¹ V/m² where it is small.", "Where the asymmetry is near 1, Vzz's sign and axis say little.", "The remaining notes are on the crystal's structure and ground state.", "The magnetic order is undecided, since the lowest states are too close to rank with confidence."]}, "run_times": {"this_property": ["r²SCAN single point with electric field gradients, 2 runs (18 atoms, spin-polarised): 2.1 min (480 k-points) and 5.5 min (972 k-points) on 16 vCPUs.", "r²SCAN single point (18 atoms, 480 k-points, spin-polarised): 2.4 min on 16 vCPUs (AMD EPYC).", "Together these used 2.7 vCPU-hours."]}}